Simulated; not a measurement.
{"fragment": "CH3I", "formula": "CH3I", "face": "NiAl(110)", "about": "Part of a network of reactions for the thermal atomic layer deposition of NiAl on itself. The slab was cut from the crystal at rev-vdW-DF2's lattice (a = 2.881 Å), and is 6.2 Å thick, with its lowest 50% of atoms held and Al and Ni outermost. In rev-vdW-DF2 it had the lowest surface energy of 8 endings of 5 low-index faces that aren't polar, each in its smallest cell, at chemical potentials midway between those of the film's equilibria with its two neighbouring solids. In rev-vdW-DF2's tests of this slab with Cl, CO and an adatom, a finer k-mesh than the energies' moved an energy of adsorption by up to 0.02 eV (1.2%), a wider cell (where the site was the same) by 0.01 eV (1.1%), and more held layers by 0.04 eV (2.9%), where the percentages are of those energies' mean size.", "method": "Plane-wave PAW DFT. rev-vdW-DF2 made the structures and vibrations, from starts that learned potentials proposed, and r²SCAN+rVV10, optB88-vdW and RPBE are single points on those structures. optB88-vdW is close kin to rev-vdW-DF2, so their agreement shows little, and RPBE has no dispersion, so it binds large fragments too weakly. A star marks what is adsorbed. Each fragment is alone in its cell on a clean face, where a film that grows is crowded and rough. Energies are electronic, with no zero-point energy unless they say so. The slab is Al32Ni32, with its lowest 32 atoms held, in a cell of 0.94 nm² by 25 Å, with a dipole correction. Its k-mesh is 2×2 shifted for structures and 3×3 for energies, which are extrapolated from a Gaussian smearing of 0.2 eV. Each energy had a search for lower electronic states. rev-vdW-DF2's also tested for a magnet, and the other methods have spin only where it found one. Free molecules and solids were relaxed in rev-vdW-DF2 too, in cells and meshes of their own, and each method has one cutoff for them and the slab. Atoms count as bonded within 1.22 times the sum of their covalent radii plus 0.1 Å, and hollows of different stacking aren't told apart. Wavenumbers are with the slab held still, so by the reduced mass the stretch of a bond to one of its atoms is too low, by up to about half where that atom is much the lighter.", "search": "The learned potential PET-MAD relaxed 40 starts, which were made by docking it at random sites. It then tried 16 changes to the lowest. Another learned potential relaxed 96 more starts. DFT relaxed 5 of the proposed structures.", "known_errors": ["Against 9 binding energies of H, O and small molecules on Ru, Rh and Ir, derived from measurements, the mean absolute error was 0.33 eV (29% of the mean size) in rev-vdW-DF2, 0.49 (43%) in r²SCAN+rVV10, 0.33 (29%) in optB88-vdW and 0.29 (25%) in RPBE. In rev-vdW-DF2, all of them were too strong. RPBE's error is mostly that of NH₃ and two alkanes, which it binds too weakly or not at all. In rev-vdW-DF2, 7 differences between them of over 0.2 eV (0.61 on average) were 25% off, and 100% had the right sign. So rev-vdW-DF2 missed our pass mark (0.2 eV and 25%, with differences under 50% off and 85% right in sign). Trends between faces are barely tested. No measured case had a halogen, a precursor or a large ligand, or was on Mo or a compound.", "A random 75 early fragments were searched again, about three times as hard and from another seed. In rev-vdW-DF2 that found a state over 0.1 eV lower (3% of a mean formation energy) in 6 of them, by at most 0.8 eV. The larger ones among them had had about 50 to 65 starts on PET-MAD, where later ones have 112."], "adsorption_energy_eV": {"reaction": "CH3I(g) → CH3I*", "rev-vdW-DF2": -0.49, "r²SCAN+rVV10": -0.58, "optB88-vdW": -0.5, "RPBE": 0.1, "range": "0.68 eV, 163% of their mean size (0.09 eV without RPBE)", "signs": "differ, but only by RPBE's"}, "formation_energy_eV": {"reaction": "CH4(g) + HI(g) → CH3I* + H2(g)", "rev-vdW-DF2": 0.17, "r²SCAN+rVV10": 0.16, "optB88-vdW": 0.13, "RPBE": 0.83, "range": "0.70 eV, 217% of their mean size (0.04 eV without RPBE)", "signs": "agree"}, "desorption": {"about": "Whole, by detailed balance with an ideal gas, assuming that every collision sticks with no barrier, on 15 sites a nm². It may react sooner. The adsorbate's atoms vibrate harmonically on a rigid slab, with imaginary modes and those under 50 cm⁻¹ raised to that, which understates the entropy of what is loosely bound.", "°C": [200, 300, 400], "rev-vdW-DF2_zero_point_change_on_adsorbing_eV": 0.01, "free_energy_of_adsorption_at_10_Pa_eV": {"rev-vdW-DF2": [0.59, 0.81, 1.02], "r²SCAN+rVV10": [0.51, 0.72, 0.93], "optB88-vdW": [0.59, 0.8, 1.01]}, "log10_rate_constant_per_s": {"rev-vdW-DF2": [10.1, 10.9, 11.4], "r²SCAN+rVV10": [9.3, 10.2, 10.7], "optB88-vdW": [10.1, 10.8, 11.3], "range": [0.8, 0.7, 0.7]}, "unbound_at_this_structure_or_too_weakly_bound_for_a_rate_in": ["RPBE"]}, "in_rev-vdW-DF2": {"bonded": "I to 1 Ni", "bonds_to_the_slab_Å": {"I5–Ni(s)": [2.66]}, "own_bonds_Å": {"C1–H2": 1.09, "C1–H3": 1.1, "C1–H4": 1.09, "C1–I5": 2.19}, "bader_charge_e": 0.06, "bader_charges_e": {"C1": -0.18, "H2": 0.05, "H3": 0.06, "H4": 0.05, "I5": 0.07}, "work_function_eV": {"clean": 4.89, "with_it": 4.08}, "d_band_centre_of_the_bonded_atoms_when_clean_eV": -1.53, "largest_move_of_a_slab_atom_Å": 0.14, "wavenumbers_cm-1": "25 30 36 63 73 101 449 827 843 1195 1396 1404 2962 3080 3107", "poses_and_their_eV_above_it_on_the_structures_mesh": [["I to 1 Ni", 0.0], ["I to 1 Al", 0.06], ["no bond to the slab", 0.1]], "structure_Å": "C1 0.00 0.00 3.58; H2 -0.55 0.37 4.45; H3 0.16 0.78 2.82; H4 0.93 -0.50 3.86; I5 -1.26 -1.51 2.60; Ni(s) -1.06 -1.20 -0.04"}, "run_times": ["a search for a fragment's poses with the learned potential PET-MAD (69 atoms): 169 s on 16 vCPUs (AMD EPYC).", "relaxations with a learned potential, and not DFT (69 atoms): 11 s on one shared H100.", "rev-vdW-DF2 relaxation of a slab, 6 runs (64 to 69 atoms): 23 to 135 s each on 16 vCPUs (AMD EPYC).", "rev-vdW-DF2 single point on a slab, with a search for lower electronic states, 4 runs (64 to 69 atoms): 12 to 218 s each on 16 vCPUs (AMD EPYC).", "r²SCAN+rVV10 single point on a slab, with a search for lower electronic states, 2 runs (64 to 69 atoms): 68 to 99 s each on 16 vCPUs (AMD EPYC).", "optB88-vdW single point on a slab, with a search for lower electronic states, 2 runs (64 to 69 atoms): 25 to 42 s each on 16 vCPUs (AMD EPYC).", "RPBE single point on a slab, with a search for lower electronic states, 2 runs (64 to 69 atoms): 17 to 29 s each on 16 vCPUs (AMD EPYC).", "rev-vdW-DF2 force constants of an adsorbate by finite differences in the DFT code (69 atoms): 308 s on 16 vCPUs (AMD EPYC)."]}